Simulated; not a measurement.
{"formula": "CdZn4O5", "space_group": "I-4m2", "property": "point defect", "of": {"defect": "interstitial O"}, "method": {"name": "HSE06 supercell at one k-point, with the atoms held where r²SCAN left them after a search in PBEsol, and corrected for its size", "program": "VASP 6.6.1, with our DFT code for the band gap and the permittivities, and pydefect 0.10.1 for the correction"}, "notes": ["Charges from 0 to −2 were calculated, in a supercell of 90 atoms whose images lie 9.8 Å apart. There, at one mean-value k-point, away from Γ, VASP relaxed nine defect structures with PBEsol, and then, with r²SCAN, the best at each charge that the defect held. A relaxation stops, often at its first step in the second functional, once it is predicted to gain under 4 meV more in the first or 8 meV in the second, and that gain is counted. One that runs out of steps may have up to 50 meV left. The size correction (after Kumagai and Oba) uses a static permittivity of 10.1 to 10.4 by axis.", "VASP then ran HSE06 on one of the defect's structures and on the perfect cell, with the atoms held. Those are the states that were stable in r²SCAN or might become so, and the hybrid hasn't tested any other charge. The valence-band top is the perfect cell's highest level, moved by r²SCAN's step from its k-point to the true top, and the gap of 1.9 eV is HSE06's by our DFT code.", "Only its likeliest places were calculated, so a lower one may have been missed. Only the nearest neighbours are listed, so longer bonds may be left out.", "The remaining notes are on the crystal's structure and ground state.", "The gap of an oxide of Zn, Cd, In or tetravalent Sn in r²SCAN is often half the real one."], "caution": "Some of these results are doubtful; see the notes after them.", "structure": {"cell": {"a": 3.276, "c": 23.46}, "sites": [["Cd", "2a", 0, 0, 0], ["Zn", "4e", 0, 0, 0.2028], ["Zn", "4e", 0, 0, 0.3914], ["O", "2c", 0, 0.5, 0.25], ["O", "4f", 0, 0.5, 0.0615], ["O", "4f", 0, 0.5, 0.6557]], "relaxed_in": "r²SCAN", "starting_structure": "a calculated one, made by putting other elements into a structure from the Materials Project or the Crystallography Open Database and relaxing it with the learned potential PET-OMat"}, "values": {"host_band_gap_eV": 1.89, "stable_charges": [0], "further_charges_may_be_stable": true, "transition_levels": []}, "ground_state": {"method": "r²SCAN", "program": "our DFT code", "energy_above_hull_meV_per_atom": 38, "magnetic_order": "none"}, "notes_on_the_results": {"notes": ["The defect is neutral at every Fermi level, with no level found in the gap. No positive state was found to be stable in the gap. No negative state was found to be stable in the gap.", "Counting from the valence-band top, the study from r²SCAN's energies, in the same gap, has no level in the gap.", "At a charge of 0, it has 1 O at 1.56 Å, and one O atom has moved 0.9 Å away from it.", "At a charge of 0, HSE06 leaves a force of 1.3 eV/Å, net of any in the perfect cell, on an atom, so that state might gain up to some tenths of an eV by relaxing.", "No run was made at a positive charge, since the search stops where PBEsol shows no level of the defect's own for more holes, so such a state isn't ruled out."], "on_the_method": {"known_error": "This sort of defect wasn't checked systematically, but donors' levels deeper than 0.1 eV were 0.3 eV from measured ones on average, and anion vacancies' 0.5 eV."}}, "run_times": {"this_property": ["Our DFT code, r²SCAN single point (10 atoms, 81 k-points): 4 s on 4 vCPUs (Intel Xeon 6975P-C).", "Our DFT code, HSE06 single point (10 atoms, 144 k-points): 15 min on 16 vCPUs (AMD EPYC).", "Our DFT code, r²SCAN single point with band energies (10 atoms, 243 k-points, bands at 4 k-points): 8 s on 4 vCPUs (AMD EPYC 9R45).", "Our DFT code, r²SCAN DFPT Γ-point phonons, permittivity and Born charges with their ground state (10 atoms, 288 k-points, 1,944-point k-mesh for the density and further k-points of its own for the field's response): 9.3 min on 4 vCPUs (Intel Xeon 6975P-C).", "pydefect, finite-size charge corrections, 6 runs: 2 s each on 4 vCPUs, summing to 12 s.", "Its runs, timed or not, include those on the perfect crystal, and the semilocal search for the defect's structures."]}}